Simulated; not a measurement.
{"formula": "Sn2P2S6", "space_group": "P2_1/c", "property": "lattice thermal conductivity", "of": {"temperature_K": 600}, "method": {"name": "the phonons' Boltzmann equation with three-phonon, four-phonon and isotope scattering, and wave-like tunnelling between branches, on forces from r²SCAN", "program": "The DFT code, phono3py 4.13 and FourPhonon 1.3, with our own scripts for the force constants", "known_error": "In our tests near 300 K, some in PBEsol, crystals that were too anharmonic for this method or had imaginary modes came out at 0.3 to 4 times the measured value."}, "notes": ["The crystal is taken as perfectly ordered, and any mixing of its elements on one kind of site, as in a solid solution, would usually lower the conductivity, and greatly if their masses differ widely.", "An element's sites are numbered in the order in which the structure lists them.", "Wavevectors q are in the reciprocal axes of the conventional cell.", "The values leave out spin–orbit coupling.", "The remaining notes are on the crystal's structure and ground state.", "A real form can lie above another if it is made at high pressure or temperature. DFT can also misrank two forms, as r²SCAN puts rutile above anatase, and hcp Co above bcc.", "The gap in r²SCAN is typically 20 to 30% too narrow, by our tests."], "caution": "Some of these results are doubtful; see the notes after them.", "structure": {"cell": {"a": 6.575, "b": 7.657, "c": 11.508, "beta": 123.83}, "sites": [["Sn", "4e", 0.2397, 0.1491, 0.2832], ["P", "4e", 0.1243, 0.605, 0.0711], ["S", "4e", 0.097, 0.2024, 0.94], ["S", "4e", 0.2986, 0.6871, 0.9792], ["S", "4e", 0.3538, 0.0008, 0.7625]], "relaxed_in": "r²SCAN", "starting_structure": "a calculated one from the Materials Project"}, "values": {"conductivity_W_per_m_K": null}, "ground_state": {"method": "r²SCAN", "program": "dft", "energy_above_hull_meV_per_atom": 7, "magnetic_order": "none"}, "notes_on_the_results": {"notes": ["The conductivity isn't settled, since at 600 K the calculated widths of its phonons are on average 15.2% of their frequencies, counting none as over 100%, and we trust this perturbation theory only up to 8%. Without four-phonon scattering, whose calculated rates are unsure once they are so high, the mean width would be 10.1%. The fitted force constants give no imaginary phonon.", "The solution itself came to 0.37 W/(m K), as a mean over directions. That and the figures below may be far off, and count as no values. In our tests, crystals that were too anharmonic mostly came out at 0.4 to 0.9 times their measured conductivities, but CuI at 4 times. The force constants were fitted to the forces in 70 randomly displaced supercells, with Born charges found by perturbation theory with r²SCAN.", "By direction, the solution came to 0.47 W/(m K) along a, 0.29 along b and 0.39 along c, and its principal values are 0.29, 0.35 and 0.47. The lowest lies along b.", "The heat capacity is 1.66 MJ/(m³ K). In displacements as large as classical thermal motion's, the cubic forces are 24% of the harmonic ones. The strongest bonds set that figure, which says little of a loosely held atom. Over all the modes, most of which carry little heat, the phonons' widths are on average 15.2% of their frequencies, and would be 10.1% without four-phonon scattering. Four-phonon collisions make 40% of the scattering of those that carry the heat.", "Half of the heat is carried by phonons below 28 cm⁻¹, and nine tenths below 182, in a spectrum that reaches 591 and whose widest gap runs from 443 to 539. Half is carried by free paths of over 1.9 nm, in modes that hold 0.74% of the heat capacity. Half is carried by phonons that are faster than 1.6 km/s, and half by those that live longer than 1.3 ps. These medians follow whichever modes still carry the heat, so more scattering can raise them.", "By frequency, in steps of 50 cm⁻¹ from zero, the shares of the heat are 64, 18, 6, 3, 3 and 3%, with 4% above 300. By branch, counted from the lowest at each wavevector, the first 6 carry 23, 20, 15, 3, 2 and 1%, and the other 54 together 36%.", "These are the 8 modes with the largest shares of the heat on this mesh of 315 wavevectors, each with its number of equivalent wavevectors, its frequency, speed and lifetime, and their joint share: branch 1 at q = (0, 1/7, 0), ×2, 12 cm⁻¹, 1.9 km/s, 15 ps, 4.4%; branch 3 at q = (1/9, 0, 0), ×2, 25 cm⁻¹, 3.6 km/s, 3.5 ps, 3.9%; branch 3 at q = (0, 0, 1/5), ×2, 21 cm⁻¹, 2.8 km/s, 4.7 ps, 3.2%; branch 2 at q = (1/9, 1/7, −1/5), ×4, 20 cm⁻¹, 2.1 km/s, 4.3 ps, 2.7%; branch 1 at q = (1/9, 1/7, −1/5), ×4, 16 cm⁻¹, 2.1 km/s, 4.3 ps, 2.6%; branch 1 at q = (1/9, 0, −1/5), ×2, 13 cm⁻¹, 2.0 km/s, 7.8 ps, 2.5%; branch 2 at q = (1/9, 0, −1/5), ×2, 14 cm⁻¹, 2.1 km/s, 6.2 ps, 2.3%; branch 3 at q = (1/9, 0, −1/5), ×2, 25 cm⁻¹, 3.5 km/s, 2.0 ps, 2.1%. The modes nearest Γ also stand for the longer waves that the mesh misses, so their shares, and those of the lowest frequencies, depend on the mesh. The four-phonon rates are sampled at random, so the lifetime and share of a mode that is scattered mostly that way can be far off.", "It would be 29% higher without four-phonon scattering, the same with one isotope of each element, and the same by relaxation times, which treat every collision as resisting the flow. Tunnelling between modes gives 68% of it, or 0.25 W/(m K), which is left out of the shares of the heat above. Our own correction for the longest sound waves, which phono3py's mesh samples poorly, gives 5% of the conductivity. In grains of 100 nm, whose walls scatter every phonon, it is 0.36 W/(m K), or 97% as much. Of the heat in those grains, tunnelling aside, half is carried below 30 cm⁻¹ and nine tenths below 202, and the lowest three branches carry 55%. With the bulk crystal's tunnelling, the conductivity within such a grain is 0.46 W/(m K) along a, 0.29 along b and 0.38 along c. Tunnelling isn't calculated again for the mean values without four-phonon scattering, with one isotope of each element and in grains, but is held at 0.25 W/(m K).", "By the fitted force constants, the lowest optical mode at Γ is 39 cm⁻¹, with 93% of its kinetic energy on Sn; and the lowest mode of the waves that double the cell, at q = (0, 1/2, 1/2), is 26 cm⁻¹, with 67% of its kinetic energy on Sn and 25% on S (10% on S2). Under 40 cm⁻¹ the fit can be off by tens of cm⁻¹, and can hide a weak instability.", "At 600 K its phonons are strongly damped. Heat then also shifts their frequencies, which is left out, and can change the value by a third or more.", "A separate calculation of its harmonic spectrum, by frozen waves, found no imaginary mode at its own wavevectors.", "The remaining notes are on the crystal's structure and ground state.", "The crystal lies 7 meV per atom above another structure of this formula, a measured one (COD 7222638) in space group Pc."]}, "run_times": {"this_property": ["Drawing of randomly displaced supercells: 2 s on 4 vCPUs (Intel Xeon).", "r²SCAN single point, 74 runs: from 11 s (60 atoms, 2×2×2 k-mesh) to 43 s (100 atoms, 9 k-points) on 16 vCPUs (AMD EPYC), summing to 26 min.", "r²SCAN DFPT permittivity and Born charges with their ground state (20 atoms, 36 k-points, further k-points of its own for the field's response): 47 s on 16 vCPUs (AMD EPYC).", "phono3py and FourPhonon, phonon Boltzmann transport with three-phonon scattering and randomly sampled four-phonon processes, after a fit of force constants to given forces (20 atoms, 315 three-phonon q-points): 5.0 min on 16 vCPUs (Intel Xeon).", "Together these used 8.5 vCPU-hours."]}}